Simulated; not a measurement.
{"formula": "LuPuSe2", "space_group": "R-3m", "property": "magnetic ground state among collinear orders", "method": {"name": "r²SCAN", "program": "dft", "known_error": "On compounds of Ce, Yb and the actinides in our tests, it told rightly whether a magnet has a net moment or is an antiferromagnet in 29 of 41, and gave moments to 30 of 43 that have no magnetic order."}, "notes": ["The moments are spins alone, and a site's is that within a sphere whose radius is about 0.4 of its atom's shortest bond.", "The values with spin–orbit coupling rest on a further run, with no atom moved and the spins started along c. All the others leave it out. A small change in an actinide's spin doesn't show that the coupling matters little.", "The polarisation is averaged over about 0.1 eV.", "A partly filled 5f shell has several states in r²SCAN, and a calculation can end in one that is up to 0.1 eV per atom above the lowest, with another gap and another ranking of the magnetic orders. In our tests, r²SCAN's volumes for metals with moments on plutonium ran from 6% too small to 10% too large.", "The moments on plutonium are the spins alone, without the orbital moment, which opposes the spin and is usually as large or larger. The real moments on plutonium, and their order, may be quite different, and in many such metals they vanish. With five 5f electrons plutonium's real moment is about 1 μB at most, and with six it is zero, so a larger spin here doesn't mean a larger real moment.", "The fillings of the 5f orbitals in these states weren't compared, so some of the difference between them may not be a coupling of the spins.", "DFT can miss strong correlation in the 5f bands of plutonium, so the real states at the Fermi level may be quite different.", "r²SCAN can give a metal moments that are too large, or that the real one lacks, and can choose the wrong order."], "caution": "Some of these results are doubtful; see the notes after them.", "structure": {"cell": {"a": 3.995, "c": 20.774}, "sites": [["Lu", "3a", 0, 0, 0], ["Pu", "3b", 0, 0, 0.5], ["Se", "6c", 0, 0, 0.2567]], "relaxed_in": "r²SCAN", "starting_structure": "a calculated one from the Alexandria database"}, "values": {"magnetic_order": "ferromagnetic", "kind_of_order_is_decided_in_this_method": true, "net_moment_μB_per_formula_unit": 5.89, "magnetisation_T": 0.72, "site_moments_μB": {"Pu": 5.25}, "spin_polarisation_at_fermi_level_percent": 63, "with_spin_orbit": {"sizes_of_spin_moments_μB": {"Pu": 5.02}, "net_spin_moment_μB_per_formula_unit": 5.65}, "without_it_on_the_same_k_points": {"sizes_of_spin_moments_μB": {"Pu": 5.25}, "net_spin_moment_μB_per_formula_unit": 5.88}, "list_of_orders": [{"order": "parallel spins", "energy_meV_per_magnetic_atom": 0}, {"order": "spins opposed in none of the Pu–Pu pairs at 4.00 Å, none at 6.93 Å and half at 7.29 Å", "energy_meV_per_magnetic_atom": 10.4}, {"order": "spins opposed in none of the Pu–Pu pairs at 4.00 Å, none at 6.93 Å and all at 7.29 Å", "energy_meV_per_magnetic_atom": 33}, {"order": "spins opposed in 2/3 of the Pu–Pu pairs at 4.00 Å, 1/3 at 6.93 Å and 1/3 at 7.29 Å", "energy_meV_per_magnetic_atom": 77}]}, "ground_state": {"method": "r²SCAN", "program": "dft", "energy_above_hull_meV_per_atom": 0}, "notes_on_the_results": {"notes": ["By their coarse meshes of k-points, the list's energies can be several meV off.", "This is the lowest state found from ten collinear starts. The list's distances and energies, per Pu, are from rougher runs with fewer k-points, on the structure relaxed from parallel spins. With the two compared states relaxed and with the full k-points, the best other state of short period (spins opposed in none of the pairs at 4.00 Å, none at 6.93 Å and all at 7.29 Å) lies 43 meV per Pu higher. An order that turns over less often, as with two layers up and two down, or unevenly, as with one spin in four, lies closer to parallel spins, at +40 meV per Pu with the full k-points, but isn't counted as the best other state. The list leaves out further states, from +83 up."]}}